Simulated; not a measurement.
{"formula": "Nb3TeI7", "space_group": "P3m1", "property": "orbital make-up of the electronic states", "method": {"name": "r²SCAN+rVV10, with Löwdin's projections of the states", "program": "our DFT code", "known_error": "In our tests on 61 crystals, our DFT code and VASP agreed within 0.05 eV on a centre and 1 point on a share nine times in ten, but another choice of orbitals often changes a share by 10 to 60% of itself, and typically moves a centre by 0.1 eV, or by 0.3 for an early metal's d and 0.7 for a metal's p."}, "notes": ["Our DFT code projects the states on free atoms' orbitals, made orthogonal by Löwdin's method, and our own script averages over energy, so counts and shares are approximate.", "A shell's centre is the mean energy of the middle 80% of its filled states, over all its element's atoms, and its marks are the means around their 10% and 90% points. Its count includes its share of the bonds, so a formally empty shell has one too.", "Energies are from the valence-band top, and states are counted down to −17 eV. A shell may have gaps between its marks, so its centre is a mean and needn't be a level. Weight in a distant band can pull a mark far out, and the centre too.", "The shares of the highest filled and the lowest empty state are means over any states that are degenerate with them. Those within 0.3 eV can differ, since a flatter band nearby can outweigh that state.", "The rest of the states lies in shells that aren't named, such as most elements' outer s, or in no orbital, as between the atoms. Most metals' empty p shells aren't projected on, so their neighbours' counts and shares take in part of that weight.", "These states are calculated without spin–orbit coupling, which would split I 5p and Te 5p."], "caution": "The crystal's structure or ground state is in some doubt; see the notes after the results.", "values": {"filled_shells": {"Nb 4d": {"electrons_per_atom": 4.2, "centre_eV": -2.06, "lower_mark_eV": null, "upper_mark_eV": -0.1}, "Te 5s": {"electrons_per_atom": 1.8, "centre_eV": -10.84, "lower_mark_eV": -10.9, "upper_mark_eV": -7.1}, "Te 5p": {"electrons_per_atom": 4.1, "centre_eV": -2.44, "lower_mark_eV": -4.5, "upper_mark_eV": -0.9}, "I 5p": {"electrons_per_atom": 5.1, "centre_eV": -2.97, "lower_mark_eV": -4.7, "upper_mark_eV": -1.2}}, "shares_within_0.3_eV_of_the_valence_band_top_percent": {"Nb 4d": 79, "I 5p": 14, "Te 5p": 5, "the rest": 3}, "shares_within_0.3_eV_of_the_conduction_band_bottom_percent": {"Nb 4d": 70, "I 5p": 26, "Te 5p": 1, "Te 5s": 1, "the rest": 3}, "shares_of_the_highest_filled_state_percent": {"Nb 4d": 70, "I 5p": 23, "Te 5p": 4, "the rest": 3}, "shares_of_the_lowest_empty_state_percent": {"Nb 4d": 74, "I 5p": 21, "Te 5p": 1, "the rest": 4}}, "structure": {"cell": {"a": 7.67, "c": 6.949}, "sites": [["Nb", "3d", 0.132, 0.868, 0], ["Te", "1a", 0, 0, 0.2971], ["I", "1b", "1/3", "2/3", 0.7865], ["I", "3d", 0.5012, 0.4988, 0.2229], ["I", "3d", 0.8309, 0.1691, 0.7363]], "relaxed_in": "r²SCAN+rVV10", "starting_structure": "a calculated one from the Materials Project"}, "ground_state": {"method": "r²SCAN+rVV10", "program": "our DFT code", "energy_above_hull_meV_per_atom": 0, "magnetic_order": "none"}, "notes_on_the_results": {"notes": ["Part of Nb 4d lies far down, among the s bands, which pull its lower mark down to −6.3 eV, so that isn't given as a value.", "The remaining notes are on the crystal's structure and ground state.", "At its size, the gap in r²SCAN+rVV10 is typically 20 to 40% too narrow, by our tests, and can be under half the real one."]}, "run_times": {"this_property": ["Our DFT code, r²SCAN+rVV10 single point with density of states (11 atoms, 5×5×5 k-mesh, 648-point k-mesh for the density of states): 48 s on 16 vCPUs (AMD EPYC)."]}}